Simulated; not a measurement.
{"formula": "Sr2Zn4Sn3Bi", "space_group": "P-4m2", "property": "orbital make-up of the electronic states", "method": {"name": "r²SCAN, with Löwdin's projections of the states", "program": "our DFT code", "known_error": "In our tests on 61 crystals, our DFT code and VASP agreed within 0.05 eV on a centre and 1 point on a share nine times in ten, but another choice of orbitals often changes a share by 10 to 60% of itself, and typically moves a centre by 0.1 eV, or by 0.3 for an early metal's d and 0.7 for a metal's p."}, "notes": ["Our DFT code projects the states on free atoms' orbitals, made orthogonal by Löwdin's method, and our own script averages over energy, so counts and shares are approximate.", "A shell's centre is the mean energy of the middle 80% of its filled states, over all its element's atoms, and its marks are the means around their 10% and 90% points. Its count includes its share of the bonds, so a formally empty shell has one too.", "In our tests against measurement (in arXiv:1505.05245 and arXiv:2007.11150), r²SCAN put the d states of Zn and Cd 1.6 to 3.2 eV too high.", "Energies are from the Fermi level, and states are counted down to −17 eV. A shell may have gaps between its marks, so its centre is a mean and needn't be a level. Weight in a distant band can pull a mark far out, and the centre too.", "Densities of states are of both spins, and are converged to about 5%, except beside narrow peaks and in dips. Those at the Fermi level are averaged over about 0.1 eV, so beside a steep edge they take in its tail.", "The rest of the states lies in shells that aren't named, such as most elements' outer s, or in no orbital, as between the atoms. Most metals' empty p shells aren't projected on, so their neighbours' counts and shares take in part of that weight.", "The empty d shell of Sr is projected on for the shares, and not for the counts.", "The d shell of Sr is wide enough to take in part of the neighbours' states, so its weight at the Fermi level can be too high.", "These states are calculated without spin–orbit coupling, which would split Bi 6p and Sn 5p.", "The remaining notes are on the crystal's structure and ground state.", "r²SCAN puts grey tin, the reference for Sn, about 0.1 eV per atom too far below white tin, the metal (against the real difference in Mehl et al., arXiv:2010.07168). So a metal's formation energy can be about 0.1 eV too high for each Sn atom, as our fit to measured intermetallics also finds, with a wide scatter. That changes its energy above the hull only where elemental Sn is a competing phase."], "structure": {"cell": {"a": 4.756, "c": 11.163}, "sites": [["Sr", "2g", 0, 0.5, 0.2364], ["Zn", "1a", 0, 0, 0], ["Zn", "1b", 0.5, 0.5, 0], ["Zn", "2g", 0, 0.5, 0.6392], ["Sn", "1c", 0.5, 0.5, 0.5], ["Sn", "2g", 0, 0.5, 0.872], ["Bi", "1d", 0, 0, 0.5]], "relaxed_in": "r²SCAN", "starting_structure": "a calculated one from the Alexandria database"}, "values": {"filled_shells": {"Zn 3d": {"electrons_per_atom": 10.0, "centre_eV": -7.83, "lower_mark_eV": -8.1, "upper_mark_eV": -7.5}, "Sn 5s": {"electrons_per_atom": 1.7, "centre_eV": -7.61, "lower_mark_eV": -9.4, "upper_mark_eV": -3.2}, "Sn 5p": {"electrons_per_atom": 3.9, "centre_eV": -2.7, "lower_mark_eV": -6.0, "upper_mark_eV": -0.7}, "Bi 6s": {"electrons_per_atom": 1.9, "centre_eV": -11.34, "lower_mark_eV": -12.5, "upper_mark_eV": -4.9}, "Bi 6p": {"electrons_per_atom": 3.9, "centre_eV": -3.38, "lower_mark_eV": -7.3, "upper_mark_eV": -1.0}}, "states_at_the_fermi_level_per_eV_per_atom": 0.22, "mean_states_per_eV_per_atom_in_ranges_from_the_fermi_level": {"−1.5 to 0 eV": 0.33, "−0.3 to 0 eV": 0.23, "0 to 0.3 eV": 0.17, "0 to 1.5 eV": 0.36}, "shares_at_the_fermi_level_percent": {"Sn 5p": 47, "Sr 4d": 13, "Bi 6p": 12, "Sn 5s": 3, "Bi 6s": 2, "Zn 3d": 1, "the rest": 22}, "states_at_the_fermi_level_per_eV_per_atom_of_its_element": {"Sr 4d": 0.14, "Zn 3d": 0.007, "Sn 5s": 0.022, "Sn 5p": 0.34, "Bi 6s": 0.037, "Bi 6p": 0.27}}, "ground_state": {"method": "r²SCAN", "program": "our DFT code", "energy_above_hull_meV_per_atom": 56, "magnetic_order": "none"}, "notes_on_the_results": {"notes": ["Within 1.5 eV of the Fermi level the density of states, per eV and atom and averaged over about 0.1 eV, is highest (0.73) at +1.45 eV. Within 1.5 eV of the Fermi level it is lowest (0.15) at +0.20 eV."]}, "run_times": {"this_property": ["Our DFT code, r²SCAN single point with density of states, 2 runs (10 atoms, 256 k-points, 1,176-point k-mesh for the density of states): 39 to 40 s each on 16 vCPUs (AMD EPYC).", "Of these, the runs added for the analysis of the shells (methods run: r²SCAN) used 11 vCPU-minutes.", "Of these, the runs added for the analysis of the Fermi level (methods run: r²SCAN) used 10 vCPU-minutes.", "A calculation may also rest on runs that weren't added for it."]}}